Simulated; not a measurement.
{"series": "recombinative desorption, as the site changes (reaction: I* + H* → HI(g); crystal: Ge; face: (001)-2×1; cover of the other sites: none)", "what_changes": "the site", "about": "These values are gathered from the members' own records, and the series may have further members that aren't given here. A pair of members is compared in the methods that have both. The methods disagree on it if two put it in opposite orders, each by more than any stated margin, and it's otherwise too close to tell if one is within that margin. Signs are counted likewise. A percentage is null where the mean size is within the margin. Agreement between methods doesn't show that they're right.", "quantities": [{"quantity": "the largest rise on the whole way from the reactants to the products, any desorption included, in eV", "methods_and_checks": ["Plane-wave PAW DFT on slabs in the DFT code, with no zero-point terms. A learned potential proposed the structures, r²SCAN+rVV10 converged them, and any other method is a single point on those. This sort of step missed our check against measurements. Against 6 measured barriers to the desorption of H₂ from Si, Ge and diamond, and of HCl and HBr from Ge, with zero-point terms added and the lowest of our mechanisms for each, r²SCAN+rVV10 was off by 0.33 eV on average (15% of their mean size), and too high in 4. On the same structures the error was 0.34 eV (15%) in HSE06-D3(BJ), 0.43 eV (19%) in rev-vdW-DF2, 0.49 eV (21%) in RPBE. Of 8 differences over 0.3 eV between those cases, r²SCAN+rVV10 had the right sign in 8, and was off by 0.63 eV (39%) on average. Most of the references rest on desorption peaks with an assumed prefactor, and are uncertain by about 15%. The largest misses, on diamond, are each for one mechanism. RPBE has no dispersion term, so can put a state that dispersion binds, as it does a large adsorbed molecule, far too high. The methods' agreement is therefore also counted without it."], "members": [{"member": "at facing atoms of two dimer rows (Ge–I and Ge–H)", "note": "No saddle was found.", "r²SCAN+rVV10": 1.97, "HSE06-D3(BJ)": 2.0, "rev-vdW-DF2": 1.65, "RPBE": 1.24}, {"member": "at neighbouring atoms of two dimers in one row (Ge–I and Ge–H)", "note": "No saddle was found.", "r²SCAN+rVV10": 2.11, "HSE06-D3(BJ)": 2.15, "rev-vdW-DF2": 1.76, "RPBE": 1.35}, {"member": "at the two atoms of one dimer (Ge–I and Ge–H)", "note": "No saddle was found. Its own record lists a doubt.", "r²SCAN+rVV10": 2.24, "HSE06-D3(BJ)": 2.28, "rev-vdW-DF2": 1.86, "RPBE": 1.51}], "agreement": {"margin": 0.03, "all methods but RPBE": {"on_each_member's_sign": {"agree": 3, "disagree": 0}, "on_each_pair's_order": {"agree": 3, "disagree": 0}}, "all methods": {"on_each_member's_sign": {"agree": 3, "disagree": 0}, "on_each_pair's_order": {"agree": 3, "disagree": 0}}, "HSE06-D3(BJ) against r²SCAN+rVV10": {"on_each_member's_sign": {"agree": 3, "disagree": 0}, "on_each_pair's_order": {"agree": 3, "disagree": 0}, "mean_difference": 0.0367, "mean_absolute_difference_as_percent_of_the_mean_size": 1.7, "mean_absolute_difference_in_changes_between_members_as_percent_of_their_mean_size": 3.7}, "rev-vdW-DF2 against r²SCAN+rVV10": {"on_each_member's_sign": {"agree": 3, "disagree": 0}, "on_each_pair's_order": {"agree": 3, "disagree": 0}, "mean_difference": -0.35, "mean_absolute_difference_as_percent_of_the_mean_size": 16.6, "mean_absolute_difference_in_changes_between_members_as_percent_of_their_mean_size": 22.2}, "RPBE against r²SCAN+rVV10": {"on_each_member's_sign": {"agree": 3, "disagree": 0}, "on_each_pair's_order": {"agree": 3, "disagree": 0}, "mean_difference": -0.74, "mean_absolute_difference_as_percent_of_the_mean_size": 35.1, "mean_absolute_difference_in_changes_between_members_as_percent_of_their_mean_size": 11.1}}}, {"quantity": "the reaction energy, in eV", "methods_and_checks": ["Plane-wave PAW DFT on slabs in the DFT code, with no zero-point terms. A learned potential proposed the structures, r²SCAN+rVV10 converged them, and any other method is a single point on those. This sort of step missed our check against measurements. Against 6 measured barriers to the desorption of H₂ from Si, Ge and diamond, and of HCl and HBr from Ge, with zero-point terms added and the lowest of our mechanisms for each, r²SCAN+rVV10 was off by 0.33 eV on average (15% of their mean size), and too high in 4. On the same structures the error was 0.34 eV (15%) in HSE06-D3(BJ), 0.43 eV (19%) in rev-vdW-DF2, 0.49 eV (21%) in RPBE. Of 8 differences over 0.3 eV between those cases, r²SCAN+rVV10 had the right sign in 8, and was off by 0.63 eV (39%) on average. Most of the references rest on desorption peaks with an assumed prefactor, and are uncertain by about 15%. The largest misses, on diamond, are each for one mechanism. RPBE has no dispersion term, so can put a state that dispersion binds, as it does a large adsorbed molecule, far too high. The methods' agreement is therefore also counted without it."], "members": [{"member": "at facing atoms of two dimer rows (Ge–I and Ge–H)", "r²SCAN+rVV10": 1.97, "HSE06-D3(BJ)": 2.0, "rev-vdW-DF2": 1.65, "RPBE": 1.24}, {"member": "at neighbouring atoms of two dimers in one row (Ge–I and Ge–H)", "r²SCAN+rVV10": 2.11, "HSE06-D3(BJ)": 2.15, "rev-vdW-DF2": 1.76, "RPBE": 1.35}, {"member": "at the two atoms of one dimer (Ge–I and Ge–H)", "note": "Its own record lists a doubt.", "r²SCAN+rVV10": 2.24, "HSE06-D3(BJ)": 2.28, "rev-vdW-DF2": 1.86, "RPBE": 1.51}], "agreement": {"margin": 0.03, "all methods but RPBE": {"on_each_member's_sign": {"agree": 3, "disagree": 0}, "on_each_pair's_order": {"agree": 3, "disagree": 0}}, "all methods": {"on_each_member's_sign": {"agree": 3, "disagree": 0}, "on_each_pair's_order": {"agree": 3, "disagree": 0}}, "HSE06-D3(BJ) against r²SCAN+rVV10": {"on_each_member's_sign": {"agree": 3, "disagree": 0}, "on_each_pair's_order": {"agree": 3, "disagree": 0}, "mean_difference": 0.0367, "mean_absolute_difference_as_percent_of_the_mean_size": 1.7, "mean_absolute_difference_in_changes_between_members_as_percent_of_their_mean_size": 3.7}, "rev-vdW-DF2 against r²SCAN+rVV10": {"on_each_member's_sign": {"agree": 3, "disagree": 0}, "on_each_pair's_order": {"agree": 3, "disagree": 0}, "mean_difference": -0.35, "mean_absolute_difference_as_percent_of_the_mean_size": 16.6, "mean_absolute_difference_in_changes_between_members_as_percent_of_their_mean_size": 22.2}, "RPBE against r²SCAN+rVV10": {"on_each_member's_sign": {"agree": 3, "disagree": 0}, "on_each_pair's_order": {"agree": 3, "disagree": 0}, "mean_difference": -0.74, "mean_absolute_difference_as_percent_of_the_mean_size": 35.1, "mean_absolute_difference_in_changes_between_members_as_percent_of_their_mean_size": 11.1}}}]}